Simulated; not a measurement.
{"formula": "SrIr3Si7", "space_group": "R-3c", "property": "plasma frequency and Fermi velocity", "method": {"name": "r²SCAN", "program": "The DFT code and BoltzTraP2 26.3.1", "known_error": "In our tests on 28 metals, its plasma frequencies missed the measured ones by 13% in the median and were mostly too high, most of all in the magnets Fe and FeSn, at 1.7 and 2.6 times the measured."}, "notes": ["BoltzTraP2 interpolated the bands from 80 irreducible k-points. The sums over the Fermi surface are at 300 K, without spin–orbit coupling. The plasma frequency is Drude's, unscreened. All electrons are taken to have one mean free path λ, which isn't calculated. Correlations that make electrons heavier are left out."], "structure": {"cell": {"a": 7.666, "c": 20.2}, "sites": [["Sr", "6b", 0, 0, 0], ["Ir", "18e", 0.3186, 0, 0.25], ["Si", "6a", 0, 0, 0.25], ["Si", "36f", 0.0124, 0.1998, 0.1379]], "relaxed_in": "r²SCAN", "starting_structure": "a calculated one from the Alexandria database"}, "values": {"plasma_frequency_eV": 2.18, "rms_fermi_velocity_1e5_m_per_s": 3.25, "resistivity_times_mean_free_path_1e-16_ohm_m2": 36.6, "lowest_plasma_frequency_eV": 1.9, "highest_plasma_frequency_eV": 2.31, "resistivity_times_mean_free_path_along_best_axis_1e-16_ohm_m2": 31.4, "resistivity_times_mean_free_path_along_worst_axis_1e-16_ohm_m2": 54.4}, "ground_state": {"method": "r²SCAN", "program": "dft", "energy_above_hull_meV_per_atom": 12, "magnetic_order": "none"}, "notes_on_the_results": {"notes": ["The plasma frequency is 2.31 eV in the ab plane and 1.90 along c, with a root mean square of 2.18. On their own k-mesh, these sums have 0.27 states per eV and atom at the Fermi level.", "The resistivity times λ is 31.4 × 10⁻¹⁶ Ω m² in the ab plane and 54.4 along c, with a harmonic mean of 36.6."]}, "run_times": {"this_property": ["r²SCAN single point with band energies, 3 runs (22 atoms, 5×5×5 k-mesh): from 9 s (bands at 32 k-points) to 39 s (bands at 320 k-points) on 16 vCPUs (AMD EPYC), summing to 62 s.", "BoltzTraP2, band interpolation and Boltzmann transport, 2 runs (22 atoms, 5 bands): 2 s (32 irreducible k-points) and 2 s (80 irreducible k-points) on 4 vCPUs (AMD EPYC).", "Together these used 17 vCPU-minutes."]}}